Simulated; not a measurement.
{"material": "VNi₂ on SiGe(001)", "family": "metallic compounds on silicon and germanium", "design": {"semiconductor": "SiGe", "face": "(001)", "contact": "VNi2"}, "name": "VNi₂ on SiGe(001)", "semiconductor": "SiGe", "semiconductor_face": "(001)", "contact": "VNi2", "contact_structure": "relaxed from COD 1523674", "contact_space_group": "Immm", "spin": "none, so any magnetic order is left out", "terminating_element": null, "segregated_element": null, "method": "Periodic cells of alternating semiconductor and contact, each with two interfaces and its own orientation of the contact, which takes the strain. The learned potential PET-MAD chose each cell's endings and arrangement. Our DFT code then relaxed all but the semiconductor's middle in r²SCAN (PAW, 480 eV). A barrier joins r²SCAN's Fermi level to the bulk's HSE06 band edges through the electrostatic potential in that middle, with spin–orbit coupling in the valence edge. It and the interface energy are means of the cell's two interfaces. The interface energy is against the bulk semiconductor and the strained contact, whose strain energy is the learned potential's, at the chemical potentials given, which are in the middle of any range that is left free, and against the pure element for any added atoms. That with no reservoir has each cell at the potentials that favour it least, of those that the two crystals allow. A relaxation has settled once its forces are under 0.12 eV/Å and the next step promises under 0.03 eV, or once they are under 0.35 eV/Å and two steps have gained under 0.03 eV.", "check_against_measurements": {"summary": "This method failed its comparison with measurements on such contacts. Against published barriers of 12 compound contacts on Si and Ge, half of them sputtered nitrides and most with one reading, it was 0.30 eV off (root mean square). The difference between two contacts was 0.36 eV off, which is worse than the 0.26 eV of predicting none, and had the right sign in only 7 of 18 pairs that differ by 0.2 eV or more. Three of the nitrides, including the worst miss, had an amorphous layer at the interface, which the calculation lacks, but it fails without them too. SiGe and interface energies are unchecked. So these values are this method's, and aren't known to be a real contact's.", "properties": {}}, "notes": ["every interface is clean and at 0 K; the search lets the outer 3 to 4 Å of each crystal mix, which for a reactive metal can take up most or all of the contact, as that may be only 11 Å thick", "the search is short and can miss the lowest arrangement, and the barriers have no image lowering or band bending", "the k-mesh is shifted to leave out the zone's centre, so states at a band's very edge aren't sampled; a negative barrier means that the Fermi level lies in the band, and its size is rough", "VASP supplied the band edges' small steps from the k-mesh to the true extrema, and the spin–orbit shift", "SiGe is an ordered crystal, which stands for the alloy with equal parts"], "caution": "Some of these results are doubtful; see the notes after them.", "electron_barrier_eV": 0.73, "hole_barrier_eV": 0.3, "hse06_band_gap_eV": 1.03, "interface_energy_J_per_m2": 0.21, "interface_energy_with_no_reservoir_J_per_m2": 0.46, "values_are": "means over the cells", "cells_without_a_result": 0, "barrier_standard_error_eV": 0.08, "barrier_standard_error_is": "from the 0.14 eV by which such a contact's cells usually scatter", "chemical_potentials_against_the_elements_eV": {"Si": 0.01, "Ge": 0.01, "V": -0.35, "Ni": -0.17}, "cells": [{"contact_face": "(001)", "contact_strains_percent": [5.2, -0.8], "area_angstrom2": 92.2, "formula": "Ge54Ni82Si61V30", "electron_barrier_eV": 0.81, "hole_barrier_eV": 0.23, "interface_energy_J_per_m2": 0.09, "k_mesh": [4, 4, 1], "largest_force_eV_per_angstrom": 0.073, "relaxation_settled": true, "thickest_mixed_layer_angstrom": 2.9, "contact_atoms": 112, "contact_atoms_over_3.6_angstrom_from_the_semiconductors": 52, "structure_from_the_learned_potential": {"lattice_angstrom": [[3.921, 7.841, 0.0], [-7.841, 7.841, 0.0], [-1.105, -0.323, 38.679]], "species": ["V", "V", "V", "V", "V", "V", "V", "V", "V", "V", "Ni", "Ni", "Ni", "Ni", "Ni", "Ni", "Ni", "Ni", "Ni", "Ni", "Si", "Ni", "Si", "Si", "Si", "Ni", "Ni", "Ge", "Ni", "Si", "Si", "Ge", "Ge", "Ni", "Ni", "Ni", "Ni", "Ni", "Ge", "Ni", "Ni", "Ge", "Ge", "Si", "Si", "Si", "Si", "Si", "Si", "Ge", "Ge", "Ge", "Ge", "Ge", "Ge", "Si", "Si", "Si", "Si", "Si", "Si", "Ge", "Ge", "Ge", "Ge", "Ge", "Ge", "Si", "Si", "Si", "Si", "Si", "Si", "Ge", "Ge", "Ge", "Ge", "Ge", "Ge", "Si", "Si", "Si", "Si", "Si", "Si", "Ge", "Ge", "Ge", "Ge", "Ge", "Ge", "Si", "Si", "Si", "Si", "Si", "Si", "Ge", "Ge", "Ge", "Ge", "Ge", "Ge", "Si", "Si", "Si", "Si", "Si", "Si", "Ge", "Ge", "Ge", "Ge", "Ge", "Ge", "Si", "Si", "Si", "Si", "Si", "Si", "Ge", "Ge", "Ge", "Ge", "Ge", "Ge", "Si", "Si", "Si", "Si", "Si", "Si", "Ni", "Ge", "Si", "Ge", "Ge", "Ni", "Ni", "Ge", "Ni", "Ni", "Ni", "Ge", "Si", "Si", "Ni", "Ni", "Ni", "Ni", "Ni", "Ge", "Si", "Si", "Si", "Si", "Ni", "Ni", "Ni", "Ni", "Ni", "Ni", "Ni", "Ni", "Ni", "Ni", "V", "V", "V", "V", "V", "V", "V", "V", "V", "V", "Ni", "Ni", "Ni", "Ni", "Ni", "Ni", "Ni", "Ni", "Ni", "Ni", "Ni", "Ni", "Ni", "Ni", "Ni", "Ni", "Ni", "Ni", "Ni", "Ni", "V", "V", "V", "V", "V", "V", "V", "V", "V", "V", "Ni", "Ni", "Ni", "Ni", "Ni", "Ni", "Ni", "Ni", "Ni", "Ni", "Ni", "Ni", "Ni", "Ni", "Ni", "Ni", "Ni", "Ni", "Ni", "Ni"], "cartesian_positions_angstrom": [[-1.658, 13.416, -14.977], [-2.447, 6.898, -14.918], [1.865, 6.303, -14.857], [-4.673, 11.711, -14.844], [-0.424, 10.773, -14.84], [-3.59, 9.508, -14.815], [-0.018, 2.313, -14.77], [0.647, 8.489, -14.743], [-1.212, 4.542, -14.671], [-6.779, 7.811, -14.66], [-1.667, 8.764, -13.587], [-2.372, 2.737, -13.506], [-5.693, 9.782, -13.504], [-3.636, 5.09, -13.516], [-4.381, 7.536, -13.507], [-0.39, 6.443, -13.416], [2.743, 8.294, -13.416], [-2.258, 11.533, -13.48], [1.282, 4.389, -13.39], [-4.082, 13.599, -13.195], [-5.796, 5.992, -12.569], [-0.129, 2.473, -12.424], [-4.241, 11.254, -12.368], [1.628, 6.623, -12.358], [-2.337, 6.847, -12.328], [0.389, 8.569, -12.212], [-6.833, 8.002, -12.159], [-0.156, 11.511, -11.762], [-1.856, 4.622, -11.667], [-1.942, 9.848, -11.658], [-2.026, 2.14, -11.356], [-4.654, 8.241, -11.261], [0.357, 4.325, -11.161], [-5.976, 10.342, -11.095], [-5.262, 12.854, -11.051], [-2.424, 12.296, -11.023], [-4.034, 5.887, -10.827], [-0.188, 6.51, -10.569], [-3.706, 14.341, -10.351], [-3.713, 10.16, -10.324], [-2.498, 7.844, -10.203], [0.142, 1.26, -10.167], [-0.065, 8.811, -9.934], [-2.083, 5.699, -9.486], [1.649, 5.941, -9.152], [-5.58, 5.859, -9.142], [-1.882, 1.89, -8.911], [-2.07, 9.824, -8.89], [-5.524, 9.929, -8.917], [-1.96, 3.979, -7.716], [-5.794, 7.84, -7.679], [-2.057, 7.713, -7.658], [-1.921, 11.847, -7.598], [1.911, 4.039, -7.61], [1.976, 7.755, -7.581], [0.066, -0.019, -6.268], [-0.037, 3.935, -6.244], [-0.049, 7.821, -6.281], [-3.879, 3.924, -6.241], [-3.93, 7.828, -6.209], [-3.935, 11.8, -6.259], [0.0, 1.96, -4.852], [0.0, 5.881, -4.852], [0.0, 9.802, -4.852], [-3.921, 5.881, -4.852], [-3.921, 9.802, -4.852], [-3.921, 13.722, -4.852], [-1.96, 13.722, -3.465], [-5.881, 9.802, -3.465], [1.96, 5.881, -3.465], [1.96, 9.802, -3.465], [-1.96, 5.881, -3.465], [-1.96, 9.802, -3.465], [-5.881, 7.841, -2.079], [1.96, 3.921, -2.079], [1.96, 7.841, -2.079], [-1.96, 3.921, -2.079], [-1.96, 7.841, -2.079], [-1.96, 11.762, -2.079], [-3.921, 3.921, -0.693], [-3.921, 7.841, -0.693], [-3.921, 11.762, -0.693], [0.0, 0.0, -0.693], [0.0, 3.921, -0.693], [0.0, 7.841, -0.693], [-3.921, 5.881, 0.693], [-3.921, 9.802, 0.693], [-3.921, 13.722, 0.693], [0.0, 1.96, 0.693], [0.0, 5.881, 0.693], [0.0, 9.802, 0.693], [1.96, 9.802, 2.079], [-1.96, 5.881, 2.079], [-1.96, 9.802, 2.079], [-5.881, 5.881, 2.079], [-5.881, 9.802, 2.079], [1.96, 5.881, 2.079], [-1.96, 3.921, 3.465], [-1.96, 7.841, 3.465], [-1.96, 11.762, 3.465], [-5.881, 7.841, 3.465], [1.96, 3.921, 3.465], [1.96, 7.841, 3.465], [0.0, 0.0, 4.852], [0.0, 3.921, 4.852], [0.0, 7.841, 4.852], [-3.921, 3.921, 4.852], [-3.921, 7.841, 4.852], [-3.921, 11.762, 4.852], [0.008, 1.963, 6.259], [-0.041, 5.87, 6.236], [0.046, 9.807, 6.271], [-3.892, 5.873, 6.24], [-3.922, 9.809, 6.241], [-3.957, 13.721, 6.233], [-1.959, 13.639, 7.567], [-1.952, 9.882, 7.611], [-5.874, 9.807, 7.656], [1.9, 5.923, 7.619], [-1.96, 5.851, 7.697], [2.009, 9.764, 7.722], [-5.932, 7.74, 8.896], [-1.893, 7.93, 8.93], [-5.81, 11.819, 8.986], [-1.901, 11.789, 9.098], [-1.985, 3.865, 9.155], [1.934, 7.803, 9.163], [-3.916, 7.672, 10.2], [-3.926, 14.723, 10.331], [0.096, 4.047, 10.371], [-3.889, 12.233, 10.428], [-0.074, 8.202, 10.56], [-0.02, 11.589, 10.645], [-6.151, 8.058, 11.324], [-4.495, 9.676, 11.374], [-3.077, 6.003, 11.631], [-0.623, 6.112, 11.624], [0.406, 2.116, 11.799], [-0.587, 9.875, 12.062], [3.146, 7.967, 12.181], [2.772, 5.644, 12.597], [0.594, 4.356, 12.66], [-3.954, 11.44, 12.638], [-4.302, 4.519, 12.764], [-2.556, 8.629, 12.792], [-5.358, 6.691, 12.933], [1.245, 8.966, 12.95], [-4.776, 8.933, 13.713], [-0.934, 2.168, 13.784], [-0.529, 8.049, 13.902], [-3.33, 6.647, 13.884], [-2.794, 13.049, 13.946], [-2.165, 4.246, 13.954], [-1.74, 10.895, 13.958], [-5.857, 10.962, 14.038], [0.567, 6.105, 14.113], [-3.777, 15.247, 14.154], [0.543, 10.202, 14.932], [1.829, 7.896, 15.021], [-5.054, 13.301, 15.114], [0.063, 4.01, 15.145], [-3.77, 10.999, 15.119], [-2.557, 8.704, 15.188], [-5.625, 7.065, 15.201], [-4.474, 4.753, 15.19], [-6.863, 9.309, 15.25], [-1.405, 6.186, 15.307], [-0.394, 8.222, 16.419], [-4.7, 9.034, 16.423], [-1.163, 2.012, 16.419], [-2.753, 12.939, 16.421], [-3.516, 6.722, 16.493], [-1.546, 10.601, 16.476], [-2.334, 4.282, 16.53], [-3.937, 15.261, 16.583], [-5.852, 11.323, 16.587], [0.784, 5.962, 16.599], [-3.692, 10.991, 17.668], [-5.679, 7.071, 17.69], [-4.894, 13.326, 17.701], [-6.866, 9.409, 17.727], [1.777, 7.888, 17.678], [-0.178, 3.93, 17.697], [0.596, 10.18, 17.632], [-1.373, 6.28, 17.744], [-4.495, 4.717, 17.672], [-2.528, 8.636, 17.681], [-5.858, 11.378, 18.963], [-3.926, 15.3, 18.972], [0.801, 5.896, 18.97], [-1.173, 1.985, 18.923], [-0.376, 8.234, 18.926], [-2.349, 4.302, 18.949], [-1.536, 10.588, 18.916], [-3.536, 6.674, 18.926], [-2.726, 12.953, 18.9], [-4.688, 9.04, 18.905], [-0.191, 3.928, 20.21], [1.769, 7.873, 20.209], [-1.381, 6.271, 20.202], [0.608, 10.17, 20.182], [-2.538, 8.617, 20.154], [-4.494, 4.69, 20.16], [-3.686, 10.987, 20.154], [-5.684, 7.107, 20.161], [-4.887, 13.352, 20.201], [-6.859, 9.43, 20.2], [-5.85, 11.392, 21.44], [-3.916, 15.317, 21.476], [0.787, 5.898, 21.439], [-1.156, 1.979, 21.442], [-0.39, 8.207, 21.459], [-2.346, 4.281, 21.476], [-1.536, 10.546, 21.418], [-3.552, 6.637, 21.395], [-2.707, 12.975, 21.365], [-4.688, 9.074, 21.422], [-0.165, 3.935, 22.723], [1.778, 7.879, 22.71], [-1.399, 6.218, 22.689], [0.61, 10.163, 22.688], [-2.572, 8.579, 22.626], [-4.511, 4.651, 22.668], [-3.65, 11.039, 22.646], [-5.668, 7.146, 22.653], [-4.91, 13.382, 22.696], [-6.845, 9.435, 22.686]]}, "structure_relaxed_in_r2scan": {"lattice_angstrom": [[3.921, 7.841, 0.0], [-7.841, 7.841, 0.0], [-1.062, -0.348, 38.673]], "species": ["V", "V", "V", "V", "V", "V", "V", "V", "V", "V", "Ni", "Ni", "Ni", "Ni", "Ni", "Ni", "Ni", "Ni", "Ni", "Ni", "Si", "Ni", "Si", "Si", "Si", "Ni", "Ni", "Ge", "Ni", "Si", "Si", "Ge", "Ge", "Ni", "Ni", "Ni", "Ni", "Ni", "Ge", "Ni", "Ni", "Ge", "Ge", "Si", "Si", "Si", "Si", "Si", "Si", "Ge", "Ge", "Ge", "Ge", "Ge", "Ge", "Si", "Si", "Si", "Si", "Si", "Si", "Ge", "Ge", "Ge", "Ge", "Ge", "Ge", "Si", "Si", "Si", "Si", "Si", "Si", "Ge", "Ge", "Ge", "Ge", "Ge", "Ge", "Si", "Si", "Si", "Si", "Si", "Si", "Ge", "Ge", "Ge", "Ge", "Ge", "Ge", "Si", "Si", "Si", "Si", "Si", "Si", "Ge", "Ge", "Ge", "Ge", "Ge", "Ge", "Si", "Si", "Si", "Si", "Si", "Si", "Ge", "Ge", "Ge", "Ge", "Ge", "Ge", "Si", "Si", "Si", "Si", "Si", "Si", "Ge", "Ge", "Ge", "Ge", "Ge", "Ge", "Si", "Si", "Si", "Si", "Si", "Si", "Ni", "Ge", "Si", "Ge", "Ge", "Ni", "Ni", "Ge", "Ni", "Ni", "Ni", "Ge", "Si", "Si", "Ni", "Ni", "Ni", "Ni", "Ni", "Ge", "Si", "Si", "Si", "Si", "Ni", "Ni", "Ni", "Ni", "Ni", "Ni", "Ni", "Ni", "Ni", "Ni", "V", "V", "V", "V", "V", "V", "V", "V", "V", "V", "Ni", "Ni", "Ni", "Ni", "Ni", "Ni", "Ni", "Ni", "Ni", "Ni", "Ni", "Ni", "Ni", "Ni", "Ni", "Ni", "Ni", "Ni", "Ni", "Ni", "V", "V", "V", "V", "V", "V", "V", "V", "V", "V", "Ni", "Ni", "Ni", "Ni", "Ni", "Ni", "Ni", "Ni", "Ni", "Ni", "Ni", "Ni", "Ni", "Ni", "Ni", "Ni", "Ni", "Ni", "Ni", "Ni"], "cartesian_positions_angstrom": [[-1.646, 13.582, -15.023], [-2.514, 6.763, -15.0], [1.863, 6.295, -14.853], [-4.722, 11.812, -14.842], [-0.62, 10.7, -14.734], [-3.576, 9.637, -14.776], [-0.071, 2.346, -14.759], [0.557, 8.476, -14.73], [-1.312, 4.512, -14.587], [-6.786, 7.893, -14.637], [-1.751, 8.525, -13.561], [-2.503, 2.703, -13.485], [-5.708, 9.865, -13.502], [-3.819, 5.009, -13.433], [-4.328, 7.589, -13.569], [-0.331, 6.404, -13.461], [2.657, 8.352, -13.387], [-2.466, 11.87, -13.575], [1.236, 4.408, -13.344], [-4.156, 13.756, -13.155], [-5.809, 6.136, -12.602], [-0.18, 2.533, -12.407], [-4.34, 11.403, -12.362], [1.592, 6.661, -12.336], [-2.36, 6.555, -12.501], [0.265, 8.523, -12.18], [-6.842, 8.107, -12.113], [-0.157, 11.521, -11.452], [-1.885, 4.505, -11.669], [-2.059, 10.178, -12.081], [-2.048, 2.003, -11.384], [-4.591, 8.327, -11.35], [0.326, 4.35, -11.092], [-5.979, 10.393, -11.078], [-5.308, 12.977, -10.992], [-2.481, 12.488, -11.054], [-3.913, 5.99, -10.758], [-0.248, 6.509, -10.535], [-3.694, 14.439, -10.359], [-3.675, 10.236, -10.399], [-2.222, 8.186, -10.982], [0.165, 1.339, -10.087], [-0.085, 8.872, -9.889], [-2.121, 5.937, -9.299], [1.571, 5.95, -9.099], [-5.51, 5.84, -9.132], [-1.896, 1.88, -8.867], [-2.177, 9.727, -8.87], [-5.38, 9.945, -8.912], [-1.953, 4.015, -7.73], [-5.79, 7.847, -7.705], [-2.037, 7.725, -7.578], [-1.908, 11.794, -7.637], [1.926, 4.026, -7.603], [1.968, 7.751, -7.54], [0.076, -0.021, -6.261], [-0.034, 3.928, -6.244], [-0.038, 7.821, -6.225], [-3.878, 3.916, -6.252], [-3.942, 7.817, -6.188], [-3.908, 11.807, -6.26], [0.0, 1.96, -4.852], [0.0, 5.881, -4.852], [0.0, 9.802, -4.852], [-3.921, 5.881, -4.852], [-3.921, 9.802, -4.852], [-3.921, 13.722, -4.852], [-1.96, 13.722, -3.465], [-5.881, 9.802, -3.465], [1.96, 5.881, -3.465], [1.96, 9.802, -3.465], [-1.96, 5.881, -3.465], [-1.96, 9.802, -3.465], [-5.881, 7.841, -2.079], [1.96, 3.921, -2.079], [1.96, 7.841, -2.079], [-1.96, 3.921, -2.079], [-1.96, 7.841, -2.079], [-1.96, 11.762, -2.079], [-3.921, 3.921, -0.693], [-3.921, 7.841, -0.693], [-3.921, 11.762, -0.693], [0.0, 0.0, -0.693], [0.0, 3.921, -0.693], [0.0, 7.841, -0.693], [-3.921, 5.881, 0.693], [-3.921, 9.802, 0.693], [-3.921, 13.722, 0.693], [0.0, 1.96, 0.693], [0.0, 5.881, 0.693], [0.0, 9.802, 0.693], [1.96, 9.802, 2.079], [-1.96, 5.881, 2.079], [-1.96, 9.802, 2.079], [-5.881, 5.881, 2.079], [-5.881, 9.802, 2.079], [1.96, 5.881, 2.079], [-1.96, 3.921, 3.465], [-1.96, 7.841, 3.465], [-1.96, 11.762, 3.465], [-5.881, 7.841, 3.465], [1.96, 3.921, 3.465], [1.96, 7.841, 3.465], [0.0, 0.0, 4.852], [0.0, 3.921, 4.852], [0.0, 7.841, 4.852], [-3.921, 3.921, 4.852], [-3.921, 7.841, 4.852], [-3.921, 11.762, 4.852], [0.013, 1.968, 6.24], [-0.048, 5.869, 6.224], [0.024, 9.809, 6.26], [-3.905, 5.877, 6.239], [-3.917, 9.807, 6.228], [-3.945, 13.725, 6.23], [-1.962, 13.652, 7.586], [-1.968, 9.894, 7.615], [-5.867, 9.82, 7.627], [1.903, 5.921, 7.576], [-1.97, 5.846, 7.679], [2.002, 9.767, 7.662], [-5.922, 7.778, 8.9], [-1.911, 7.927, 8.917], [-5.8, 11.829, 8.95], [-1.922, 11.804, 9.125], [-2.012, 3.844, 9.114], [1.955, 7.812, 9.085], [-3.897, 7.648, 10.225], [-3.957, 14.837, 10.365], [0.094, 3.991, 10.298], [-3.93, 12.287, 10.431], [-0.041, 8.157, 10.489], [-0.017, 11.54, 10.615], [-6.07, 8.105, 11.294], [-4.371, 9.696, 11.433], [-2.992, 5.982, 11.65], [-0.548, 6.017, 11.456], [0.504, 2.173, 11.813], [-0.586, 9.801, 12.007], [3.23, 8.07, 12.31], [2.715, 5.809, 12.479], [0.75, 4.432, 12.644], [-4.203, 11.57, 12.666], [-4.318, 4.477, 12.72], [-2.504, 8.428, 12.795], [-5.402, 6.663, 12.868], [1.28, 9.05, 12.937], [-4.767, 8.904, 13.721], [-0.927, 2.298, 13.763], [-0.48, 8.236, 14.037], [-3.404, 6.548, 13.912], [-2.704, 12.935, 13.907], [-2.21, 4.309, 13.97], [-1.66, 10.774, 13.947], [-5.901, 10.909, 14.097], [0.493, 6.186, 14.061], [-3.761, 15.04, 14.206], [0.657, 10.211, 15.056], [1.898, 7.886, 14.994], [-5.13, 13.199, 14.985], [0.071, 4.091, 15.138], [-3.73, 10.954, 15.113], [-2.604, 8.608, 15.197], [-5.608, 7.008, 15.184], [-4.462, 4.674, 15.202], [-6.941, 9.231, 15.231], [-1.399, 6.241, 15.308], [-0.388, 8.236, 16.461], [-4.74, 9.025, 16.401], [-1.156, 2.021, 16.46], [-2.747, 12.905, 16.388], [-3.519, 6.668, 16.503], [-1.545, 10.52, 16.48], [-2.325, 4.285, 16.548], [-3.94, 15.248, 16.624], [-5.864, 11.317, 16.599], [0.808, 5.969, 16.588], [-3.699, 10.986, 17.649], [-5.673, 7.064, 17.674], [-4.883, 13.322, 17.692], [-6.869, 9.413, 17.73], [1.782, 7.884, 17.699], [-0.174, 3.942, 17.717], [0.601, 10.165, 17.678], [-1.368, 6.254, 17.756], [-4.515, 4.665, 17.676], [-2.569, 8.591, 17.69], [-5.849, 11.399, 18.966], [-3.905, 15.322, 18.988], [0.812, 5.897, 18.962], [-1.174, 1.981, 18.939], [-0.403, 8.212, 18.944], [-2.378, 4.272, 18.966], [-1.561, 10.536, 18.92], [-3.553, 6.622, 18.917], [-2.726, 12.964, 18.872], [-4.7, 9.055, 18.903], [-0.204, 3.934, 20.227], [1.772, 7.863, 20.227], [-1.379, 6.212, 20.209], [0.589, 10.119, 20.218], [-2.571, 8.547, 20.16], [-4.525, 4.618, 20.164], [-3.676, 11.035, 20.142], [-5.664, 7.154, 20.144], [-4.874, 13.396, 20.204], [-6.863, 9.491, 20.221], [-5.855, 11.457, 21.448], [-3.899, 15.38, 21.5], [0.794, 5.892, 21.455], [-1.174, 1.976, 21.462], [-0.414, 8.157, 21.474], [-2.39, 4.227, 21.518], [-1.596, 10.422, 21.443], [-3.585, 6.527, 21.369], [-2.668, 13.071, 21.335], [-4.657, 9.189, 21.424], [-0.199, 3.929, 22.743], [1.763, 7.884, 22.729], [-1.389, 6.169, 22.676], [0.564, 10.097, 22.731], [-2.629, 8.451, 22.642], [-4.582, 4.482, 22.694], [-3.641, 11.174, 22.616], [-5.612, 7.273, 22.619], [-4.883, 13.451, 22.679], [-6.828, 9.506, 22.699]]}}, {"contact_face": "(001)", "contact_strains_percent": [5.2, -0.9], "area_angstrom2": 92.2, "formula": "Ge53Ni79Si61V30", "electron_barrier_eV": 0.69, "hole_barrier_eV": 0.34, "interface_energy_J_per_m2": 0.1, "rough_electron_barriers_at_the_semiconductors_upper_and_lower_faces_from_the_field_in_its_middle_eV": [0.76, 0.63], "depth_of_the_deepest_atom_whose_bonding_differs_from_the_bulks_angstrom": 4.1, "k_mesh": [4, 2, 1], "largest_force_eV_per_angstrom": 0.086, "relaxation_settled": true, "thickest_mixed_layer_angstrom": 2.9, "contact_atoms": 109, "contact_atoms_over_3.6_angstrom_from_the_semiconductors": 51, "structure_from_the_learned_potential": {"lattice_angstrom": [[-7.841, 0.0, 0.0], [-3.921, -11.762, 0.0], [-3.523, -1.914, 37.907]], "species": ["V", "V", "V", "V", "V", "V", "V", "V", "V", "V", "Ni", "Ni", "Ni", "Ni", "Ni", "Ni", "Ni", "Ni", "Ni", "Ni", "Si", "Si", "Si", "Si", "Si", "Ni", "Ni", "Ni", "Ni", "Ni", "Si", "Si", "Ni", "Ni", "Ni", "Ge", "Ni", "Ni", "Ge", "Ge", "Ge", "Ge", "Ge", "Ni", "Si", "Si", "Si", "Si", "Si", "Si", "Ge", "Ge", "Ge", "Ge", "Ge", "Ge", "Si", "Si", "Si", "Si", "Si", "Si", "Ge", "Ge", "Ge", "Ge", "Ge", "Ge", "Si", "Si", "Si", "Si", "Si", "Si", "Ge", "Ge", "Ge", "Ge", "Ge", "Ge", "Si", "Si", "Si", "Si", "Si", "Si", "Ge", "Ge", "Ge", "Ge", "Ge", "Ge", "Si", "Si", "Si", "Si", "Si", "Si", "Ge", "Ge", "Ge", "Ge", "Ge", "Ge", "Si", "Si", "Si", "Si", "Si", "Si", "Ge", "Ge", "Ge", "Ge", "Ge", "Ge", "Si", "Si", "Si", "Si", "Si", "Si", "Ge", "Ge", "Ge", "Ge", "Ge", "Ge", "Si", "Si", "Si", "Si", "Ge", "Ni", "Ge", "Ni", "Ni", "Ni", "Ni", "Si", "Si", "Ni", "Ge", "Ni", "Ni", "Si", "Si", "Si", "Ge", "Si", "Ge", "Si", "Si", "Ni", "Ni", "Ni", "Ni", "Ni", "Ni", "Ni", "Ni", "Ni", "Ni", "V", "V", "V", "V", "V", "V", "V", "V", "V", "V", "Ni", "Ni", "Ni", "Ni", "Ni", "Ni", "Ni", "Ni", "Ni", "Ni", "Ni", "Ni", "Ni", "Ni", "Ni", "Ni", "Ni", "Ni", "Ni", "Ni", "V", "V", "V", "V", "V", "V", "V", "V", "V", "V", "Ni", "Ni", "Ni", "Ni", "Ni", "Ni", "Ni", "Ni", "Ni", "Ni", "Ni", "Ni", "Ni", "Ni", "Ni", "Ni", "Ni", "Ni", "Ni", "Ni"], "cartesian_positions_angstrom": [[-6.403, -3.096, -15.262], [-8.268, -8.988, -15.156], [-9.144, -6.712, -15.149], [-2.076, -4.363, -15.132], [-4.773, -7.841, -15.071], [-2.886, -1.985, -15.004], [-3.97, -10.207, -15.04], [-7.506, -11.369, -15.027], [-7.178, -0.722, -14.987], [-5.598, -5.487, -14.893], [-9.552, -10.634, -13.881], [-1.499, -0.262, -13.854], [-0.775, -2.684, -13.866], [-7.793, -4.988, -13.77], [-4.165, -3.737, -13.697], [-7.018, -7.302, -13.71], [-6.086, -9.593, -13.686], [-5.085, -1.389, -13.668], [-3.359, -6.04, -13.51], [-10.475, -8.402, -13.525], [-6.292, -3.353, -12.942], [-9.068, -6.605, -12.702], [-8.228, -9.068, -12.64], [-4.951, -7.655, -12.61], [-2.086, -4.143, -12.603], [-3.821, -10.495, -12.594], [-2.853, -1.94, -12.44], [-7.544, -1.315, -12.312], [-5.81, -5.543, -12.109], [-7.564, -11.256, -12.276], [-9.802, -11.69, -12.003], [-1.473, -0.138, -11.652], [-7.91, -3.899, -11.571], [-5.73, -9.684, -11.259], [-5.559, -2.113, -11.158], [-4.198, -4.013, -11.168], [-9.279, -7.814, -10.88], [-3.809, -6.419, -10.768], [-3.582, -8.963, -10.758], [-7.8, -5.893, -10.419], [-3.816, -0.92, -10.31], [-7.888, -9.893, -10.216], [-8.008, -2.084, -10.16], [-2.043, -4.014, -10.128], [-2.195, -6.117, -9.219], [-5.58, -5.985, -9.334], [-5.731, -9.754, -9.034], [-9.928, -9.708, -8.981], [-5.924, -1.964, -8.941], [-2.152, -1.92, -8.892], [-5.844, -4.048, -7.753], [-5.833, -7.787, -7.696], [-2.038, -4.017, -7.658], [-5.91, 0.025, -7.612], [-9.79, -7.814, -7.529], [-5.83, -11.692, -7.577], [-7.779, -7.824, -6.253], [-7.836, -3.953, -6.33], [-3.941, -7.833, -6.221], [-3.966, -3.949, -6.258], [-3.916, 0.025, -6.247], [0.015, 0.007, -6.197], [-7.841, -5.881, -4.852], [-7.841, -1.96, -4.852], [-3.921, -5.881, -4.852], [-3.921, -1.96, -4.852], [-7.841, -9.802, -4.852], [-3.921, -9.802, -4.852], [-5.881, -9.802, -3.465], [-5.881, -5.881, -3.465], [-9.802, -9.802, -3.465], [-1.96, -5.881, -3.465], [-1.96, -1.96, -3.465], [-5.881, -1.96, -3.465], [-5.881, -7.841, -2.079], [-5.881, -3.921, -2.079], [-9.802, -7.841, -2.079], [-1.96, -3.921, -2.079], [-5.881, -11.762, -2.079], [-9.802, -11.762, -2.079], [-3.921, -11.762, -0.693], [-3.921, -7.841, -0.693], [-7.841, -11.762, -0.693], [-7.841, -7.841, -0.693], [-7.841, -3.921, -0.693], [-3.921, -3.921, -0.693], [-3.921, -9.802, 0.693], [-3.921, -5.881, 0.693], [-7.841, -9.802, 0.693], [-7.841, -5.881, 0.693], [-7.841, -1.96, 0.693], [-3.921, -1.96, 0.693], [-5.881, -1.96, 2.079], [-9.802, -9.802, 2.079], [-1.96, -1.96, 2.079], [-5.881, -9.802, 2.079], [-5.881, -5.881, 2.079], [-1.96, -5.881, 2.079], [-9.802, -11.762, 3.465], [-9.802, -7.841, 3.465], [-5.881, -11.762, 3.465], [-5.881, -7.841, 3.465], [-5.881, -3.921, 3.465], [-1.96, -3.921, 3.465], [-3.921, -3.921, 4.852], [-7.841, -11.762, 4.852], [-7.841, -3.921, 4.852], [-3.921, -11.762, 4.852], [-3.921, -7.841, 4.852], [-7.841, -7.841, 4.852], [-3.944, -1.949, 6.264], [-7.824, -9.8, 6.274], [-7.862, -1.931, 6.32], [-3.927, -9.803, 6.309], [-3.86, -5.903, 6.163], [-7.846, -5.894, 6.154], [-5.856, -5.894, 7.422], [-9.761, -6.002, 7.56], [-9.768, -9.781, 7.697], [-5.866, -1.888, 7.727], [-2.034, -1.861, 7.726], [-5.904, -9.846, 7.752], [-2.03, -4.0, 8.811], [-5.88, -4.021, 8.834], [-5.86, -7.733, 8.904], [-9.705, -11.667, 9.209], [-9.622, -7.874, 9.177], [-6.234, -11.708, 9.331], [-7.925, -4.345, 10.124], [-3.849, -7.131, 10.118], [-3.89, -4.518, 10.217], [-7.656, -6.716, 10.425], [-0.113, -0.255, 10.551], [-8.044, -11.267, 11.053], [-5.156, -1.665, 11.316], [-6.015, -4.761, 11.266], [-5.769, -7.726, 11.324], [-7.373, -2.504, 11.414], [-8.35, -8.628, 11.446], [-6.158, -9.995, 11.738], [-10.018, -10.173, 11.819], [-3.771, -5.969, 11.968], [-1.749, -2.413, 12.146], [-3.933, -3.384, 12.169], [-4.116, -10.773, 12.638], [-9.232, -7.229, 13.038], [-3.497, -0.784, 13.044], [-4.603, -8.557, 13.119], [-5.809, -6.165, 13.141], [-6.361, -3.649, 13.19], [-2.17, -4.78, 13.19], [-7.26, -1.125, 13.196], [-8.106, -10.003, 13.269], [-7.052, -7.996, 14.072], [-10.369, -9.137, 14.062], [-9.652, -11.462, 14.11], [-1.482, -0.877, 14.153], [-8.428, -3.188, 14.172], [-6.057, -10.268, 14.176], [-7.873, -5.615, 14.246], [-5.038, -2.084, 14.198], [-3.442, -6.852, 14.274], [-4.324, -4.522, 14.312], [-2.874, -2.649, 15.409], [-3.952, -10.929, 15.423], [-3.625, -0.296, 15.515], [-9.12, -7.39, 15.59], [-4.78, -8.587, 15.61], [-5.645, -6.257, 15.647], [-7.133, -1.501, 15.622], [-6.384, -3.893, 15.656], [-8.297, -9.714, 15.657], [-2.086, -5.007, 15.668], [-6.958, -7.985, 16.769], [-3.439, -6.807, 16.768], [-7.768, -5.63, 16.789], [-6.131, -10.334, 16.711], [-10.481, -9.16, 16.717], [-4.971, -2.088, 16.727], [-1.467, -0.914, 16.676], [-9.688, -11.5, 16.72], [-4.225, -4.45, 16.772], [-8.544, -3.262, 16.734], [-4.801, -8.568, 17.975], [-9.117, -7.404, 17.983], [-5.595, -6.211, 17.994], [-3.998, -10.925, 17.892], [-8.317, -9.751, 17.992], [-2.832, -2.682, 17.894], [-7.142, -1.512, 17.972], [-3.61, -0.33, 17.925], [-2.061, -5.043, 17.984], [-6.381, -3.855, 17.998], [-10.477, -9.163, 19.195], [-6.971, -7.99, 19.23], [-3.43, -6.809, 19.212], [-9.687, -11.521, 19.192], [-6.16, -10.35, 19.188], [-8.532, -3.259, 19.208], [-4.975, -2.098, 19.192], [-1.465, -0.924, 19.154], [-7.747, -5.631, 19.229], [-4.226, -4.438, 19.2], [-4.805, -8.579, 20.428], [-9.113, -7.394, 20.499], [-5.593, -6.229, 20.442], [-3.998, -10.918, 20.395], [-8.32, -9.758, 20.443], [-2.826, -2.694, 20.453], [-7.138, -1.505, 20.452], [-3.608, -0.348, 20.428], [-2.057, -5.042, 20.378], [-6.39, -3.866, 20.471], [-10.446, -9.147, 21.659], [-6.998, -8.0, 21.71], [-3.428, -6.828, 21.648], [-9.666, -11.516, 21.664], [-6.167, -10.349, 21.662], [-8.507, -3.259, 21.681], [-4.987, -2.106, 21.62], [-1.45, -0.927, 21.602], [-7.75, -5.645, 21.671], [-4.239, -4.454, 21.612]]}, "structure_relaxed_in_r2scan": {"lattice_angstrom": [[-7.841, 0.0, 0.0], [-3.921, -11.762, 0.0], [-3.564, -1.91, 37.952]], "species": ["V", "V", "V", "V", "V", "V", "V", "V", "V", "V", "Ni", "Ni", "Ni", "Ni", "Ni", "Ni", "Ni", "Ni", "Ni", "Ni", "Si", "Si", "Si", "Si", "Si", "Ni", "Ni", "Ni", "Ni", "Ni", "Si", "Si", "Ni", "Ni", "Ni", "Ge", "Ni", "Ni", "Ge", "Ge", "Ge", "Ge", "Ge", "Ni", "Si", "Si", "Si", "Si", "Si", "Si", "Ge", "Ge", "Ge", "Ge", "Ge", "Ge", "Si", "Si", "Si", "Si", "Si", "Si", "Ge", "Ge", "Ge", "Ge", "Ge", "Ge", "Si", "Si", "Si", "Si", "Si", "Si", "Ge", "Ge", "Ge", "Ge", "Ge", "Ge", "Si", "Si", "Si", "Si", "Si", "Si", "Ge", "Ge", "Ge", "Ge", "Ge", "Ge", "Si", "Si", "Si", "Si", "Si", "Si", "Ge", "Ge", "Ge", "Ge", "Ge", "Ge", "Si", "Si", "Si", "Si", "Si", "Si", "Ge", "Ge", "Ge", "Ge", "Ge", "Ge", "Si", "Si", "Si", "Si", "Si", "Si", "Ge", "Ge", "Ge", "Ge", "Ge", "Ge", "Si", "Si", "Si", "Si", "Ge", "Ni", "Ge", "Ni", "Ni", "Ni", "Ni", "Si", "Si", "Ni", "Ge", "Ni", "Ni", "Si", "Si", "Si", "Ge", "Si", "Ge", "Si", "Si", "Ni", "Ni", "Ni", "Ni", "Ni", "Ni", "Ni", "Ni", "Ni", "Ni", "V", "V", "V", "V", "V", "V", "V", "V", "V", "V", "Ni", "Ni", "Ni", "Ni", "Ni", "Ni", "Ni", "Ni", "Ni", "Ni", "Ni", "Ni", "Ni", "Ni", "Ni", "Ni", "Ni", "Ni", "Ni", "Ni", "V", "V", "V", "V", "V", "V", "V", "V", "V", "V", "Ni", "Ni", "Ni", "Ni", "Ni", "Ni", "Ni", "Ni", "Ni", "Ni", "Ni", "Ni", "Ni", "Ni", "Ni", "Ni", "Ni", "Ni", "Ni", "Ni"], "cartesian_positions_angstrom": [[-6.367, -3.101, -15.287], [-8.241, -9.008, -15.163], [-9.127, -6.709, -15.16], [-2.041, -4.344, -15.142], [-4.756, -7.835, -15.096], [-2.848, -1.972, -15.048], [-3.936, -10.199, -15.048], [-7.476, -11.396, -15.045], [-7.132, -0.728, -14.999], [-5.559, -5.487, -14.88], [-9.502, -10.656, -13.878], [-1.432, -0.238, -13.91], [-0.746, -2.685, -13.9], [-7.775, -4.98, -13.784], [-4.122, -3.75, -13.716], [-7.012, -7.301, -13.748], [-6.067, -9.596, -13.699], [-5.072, -1.428, -13.679], [-3.298, -6.035, -13.489], [-10.46, -8.415, -13.528], [-6.274, -3.398, -12.969], [-9.002, -6.591, -12.716], [-8.214, -9.047, -12.638], [-4.958, -7.625, -12.646], [-2.065, -4.099, -12.584], [-3.766, -10.543, -12.611], [-2.76, -1.855, -12.564], [-7.608, -1.319, -12.28], [-5.843, -5.521, -12.006], [-7.606, -11.24, -12.132], [-9.8, -11.779, -11.999], [-1.499, -0.046, -11.694], [-7.907, -3.846, -11.58], [-5.702, -9.628, -11.267], [-5.657, -2.264, -11.139], [-4.134, -4.126, -11.138], [-9.316, -7.746, -10.897], [-3.961, -6.621, -10.759], [-3.533, -9.068, -10.757], [-7.902, -5.825, -10.386], [-3.791, -1.177, -10.435], [-7.905, -9.718, -10.242], [-7.987, -2.076, -10.116], [-1.991, -4.002, -10.061], [-2.335, -6.129, -9.268], [-5.651, -5.997, -9.342], [-5.77, -9.73, -9.035], [-9.927, -9.729, -8.946], [-5.906, -1.963, -8.906], [-2.146, -1.92, -8.853], [-5.828, -4.062, -7.752], [-5.86, -7.781, -7.675], [-2.026, -4.038, -7.64], [-5.892, 0.024, -7.596], [-9.817, -7.784, -7.548], [-5.848, -11.671, -7.584], [-7.811, -7.821, -6.247], [-7.819, -3.954, -6.322], [-3.949, -7.83, -6.216], [-3.961, -3.952, -6.245], [-3.914, 0.028, -6.232], [0.01, 0.003, -6.2], [-7.841, -5.881, -4.852], [-7.841, -1.96, -4.852], [-3.921, -5.881, -4.852], [-3.921, -1.96, -4.852], [-7.841, -9.802, -4.852], [-3.921, -9.802, -4.852], [-5.881, -9.802, -3.465], [-5.881, -5.881, -3.465], [-9.802, -9.802, -3.465], [-1.96, -5.881, -3.465], [-1.96, -1.96, -3.465], [-5.881, -1.96, -3.465], [-5.881, -7.841, -2.079], [-5.881, -3.921, -2.079], [-9.802, -7.841, -2.079], [-1.96, -3.921, -2.079], [-5.881, -11.762, -2.079], [-9.802, -11.762, -2.079], [-3.921, -11.762, -0.693], [-3.921, -7.841, -0.693], [-7.841, -11.762, -0.693], [-7.841, -7.841, -0.693], [-7.841, -3.921, -0.693], [-3.921, -3.921, -0.693], [-3.921, -9.802, 0.693], [-3.921, -5.881, 0.693], [-7.841, -9.802, 0.693], [-7.841, -5.881, 0.693], [-7.841, -1.96, 0.693], [-3.921, -1.96, 0.693], [-5.881, -1.96, 2.079], [-9.802, -9.802, 2.079], [-1.96, -1.96, 2.079], [-5.881, -9.802, 2.079], [-5.881, -5.881, 2.079], [-1.96, -5.881, 2.079], [-9.802, -11.762, 3.465], [-9.802, -7.841, 3.465], [-5.881, -11.762, 3.465], [-5.881, -7.841, 3.465], [-5.881, -3.921, 3.465], [-1.96, -3.921, 3.465], [-3.921, -3.921, 4.852], [-7.841, -11.762, 4.852], [-7.841, -3.921, 4.852], [-3.921, -11.762, 4.852], [-3.921, -7.841, 4.852], [-7.841, -7.841, 4.852], [-3.939, -1.952, 6.261], [-7.821, -9.803, 6.261], [-7.862, -1.921, 6.332], [-3.92, -9.805, 6.302], [-3.86, -5.898, 6.149], [-7.83, -5.891, 6.151], [-5.839, -5.879, 7.421], [-9.758, -5.962, 7.525], [-9.756, -9.775, 7.685], [-5.852, -1.873, 7.729], [-2.042, -1.861, 7.743], [-5.9, -9.852, 7.729], [-2.03, -3.994, 8.841], [-5.869, -4.008, 8.84], [-5.828, -7.744, 8.878], [-9.677, -11.658, 9.214], [-9.58, -7.834, 9.117], [-6.241, -11.687, 9.33], [-7.909, -4.401, 10.128], [-3.806, -7.134, 10.08], [-3.876, -4.548, 10.235], [-7.646, -6.8, 10.387], [-0.092, -0.258, 10.559], [-8.02, -11.27, 11.074], [-5.121, -1.711, 11.262], [-5.983, -4.78, 11.252], [-5.716, -7.767, 11.298], [-7.37, -2.524, 11.416], [-8.279, -8.666, 11.539], [-6.127, -10.002, 11.751], [-9.978, -10.157, 11.841], [-3.743, -6.047, 11.988], [-1.742, -2.388, 12.136], [-3.935, -3.418, 12.191], [-4.078, -10.763, 12.632], [-9.275, -7.206, 12.999], [-3.538, -0.88, 13.037], [-4.561, -8.537, 13.127], [-5.846, -6.23, 13.118], [-6.362, -3.721, 13.172], [-2.162, -4.771, 13.194], [-7.265, -1.135, 13.201], [-8.041, -10.13, 13.306], [-7.175, -7.996, 14.14], [-10.318, -9.113, 14.045], [-9.695, -11.458, 14.153], [-1.493, -0.856, 14.154], [-8.393, -3.158, 14.148], [-5.978, -10.187, 14.178], [-7.908, -5.6, 14.251], [-5.117, -2.103, 14.181], [-3.472, -6.843, 14.306], [-4.341, -4.544, 14.319], [-2.893, -2.63, 15.386], [-3.969, -10.918, 15.444], [-3.64, -0.283, 15.503], [-9.15, -7.362, 15.606], [-4.788, -8.555, 15.645], [-5.673, -6.25, 15.637], [-7.166, -1.469, 15.651], [-6.374, -3.866, 15.665], [-8.333, -9.708, 15.694], [-2.104, -4.967, 15.701], [-6.984, -7.975, 16.782], [-3.458, -6.789, 16.789], [-7.783, -5.611, 16.787], [-6.156, -10.316, 16.72], [-10.493, -9.147, 16.736], [-4.984, -2.079, 16.723], [-1.486, -0.902, 16.685], [-9.7, -11.491, 16.739], [-4.241, -4.448, 16.775], [-8.553, -3.25, 16.734], [-4.819, -8.559, 17.992], [-9.133, -7.392, 18.004], [-5.617, -6.204, 17.993], [-4.018, -10.918, 17.895], [-8.325, -9.743, 18.006], [-2.846, -2.678, 17.888], [-7.15, -1.5, 17.986], [-3.626, -0.318, 17.928], [-2.074, -5.039, 17.997], [-6.395, -3.841, 17.998], [-10.492, -9.149, 19.221], [-6.987, -7.978, 19.255], [-3.44, -6.805, 19.239], [-9.699, -11.507, 19.214], [-6.169, -10.344, 19.214], [-8.538, -3.259, 19.218], [-4.981, -2.088, 19.199], [-1.483, -0.927, 19.174], [-7.754, -5.622, 19.244], [-4.24, -4.435, 19.211], [-4.83, -8.577, 20.461], [-9.127, -7.39, 20.542], [-5.605, -6.226, 20.471], [-4.007, -10.913, 20.424], [-8.33, -9.753, 20.472], [-2.836, -2.684, 20.465], [-7.147, -1.498, 20.485], [-3.618, -0.336, 20.448], [-2.067, -5.034, 20.404], [-6.396, -3.857, 20.483], [-10.47, -9.144, 21.688], [-7.003, -7.996, 21.746], [-3.448, -6.822, 21.678], [-9.679, -11.503, 21.701], [-6.179, -10.346, 21.704], [-8.52, -3.262, 21.702], [-4.988, -2.095, 21.623], [-1.466, -0.924, 21.628], [-7.756, -5.641, 21.695], [-4.244, -4.455, 21.624]]}}, {"contact_face": "(010)", "contact_strains_percent": [-0.9, -1.3], "area_angstrom2": 92.2, "formula": "Ge53Ni79Si62V36", "electron_barrier_eV": 0.7, "hole_barrier_eV": 0.34, "interface_energy_J_per_m2": 0.43, "rough_electron_barriers_at_the_semiconductors_upper_and_lower_faces_from_the_field_in_its_middle_eV": [0.59, 0.81], "k_mesh": [4, 2, 1], "largest_force_eV_per_angstrom": 0.099, "relaxation_settled": true, "thickest_mixed_layer_angstrom": 2.6, "contact_atoms": 115, "contact_atoms_over_3.6_angstrom_from_the_semiconductors": 54, "structure_from_the_learned_potential": {"lattice_angstrom": [[-7.841, 0.0, 0.0], [-3.921, -11.762, 0.0], [-2.13, 4.793, 39.138]], "species": ["V", "V", "V", "V", "V", "Ni", "Ni", "Ni", "Ni", "Ni", "Ni", "Ni", "Ni", "Ni", "Ni", "Si", "Si", "V", "Ni", "Si", "Ni", "Si", "Ni", "Ni", "Si", "V", "Ni", "V", "Ni", "Si", "Si", "Ge", "Ni", "Ni", "Ge", "Ge", "Ni", "Ge", "Ge", "Ge", "Si", "Si", "Si", "Si", "Si", "Si", "Ge", "Ge", "Ge", "Ge", "Ge", "Ge", "Si", "Si", "Si", "Si", "Si", "Si", "Ge", "Ge", "Ge", "Ge", "Ge", "Ge", "Si", "Si", "Si", "Si", "Si", "Si", "Ge", "Ge", "Ge", "Ge", "Ge", "Ge", "Si", "Si", "Si", "Si", "Si", "Si", "Ge", "Ge", "Ge", "Ge", "Ge", "Ge", "Si", "Si", "Si", "Si", "Si", "Si", "Ge", "Ge", "Ge", "Ge", "Ge", "Ge", "Si", "Si", "Si", "Si", "Si", "Si", "Ge", "Ge", "Ge", "Ge", "Ge", "Ge", "Si", "Si", "Si", "Si", "Si", "Si", "Ge", "Ge", "Ge", "Ge", "Ge", "Ge", "Si", "Si", "Si", "Si", "Si", "Si", "Ge", "Ge", "Ge", "Ge", "Si", "Ge", "Ni", "Ni", "Ni", "Si", "Ni", "V", "Ni", "Ni", "Ni", "Ni", "Ni", "V", "Ni", "Si", "Si", "Si", "V", "Si", "Si", "Ni", "Ni", "Ni", "Ni", "Ni", "V", "Ni", "Ni", "Ni", "Ni", "V", "Ni", "V", "V", "V", "V", "V", "V", "V", "V", "Ni", "Ni", "Ni", "Ni", "Ni", "Ni", "Ni", "Ni", "Ni", "Ni", "V", "V", "V", "V", "V", "Ni", "Ni", "Ni", "Ni", "Ni", "Ni", "Ni", "Ni", "Ni", "Ni", "V", "V", "V", "V", "V", "Ni", "Ni", "Ni", "Ni", "Ni", "Ni", "Ni", "Ni", "Ni", "Ni", "V", "V", "V", "V", "V", "Ni", "Ni", "Ni", "Ni", "Ni", "Ni", "Ni", "Ni", "Ni", "Ni"], "cartesian_positions_angstrom": [[-9.983, -8.322, -14.484], [-4.508, -1.218, -14.449], [-3.748, -3.694, -14.449], [-9.174, -10.641, -14.412], [-2.944, -6.045, -14.461], [-7.676, -7.498, -14.426], [-8.474, -5.216, -14.399], [-6.855, -9.942, -14.342], [-5.267, -6.728, -14.39], [-6.882, -2.1, -14.316], [-4.447, -9.136, -14.343], [-1.432, -2.888, -14.305], [-11.58, -11.439, -14.276], [-6.099, -4.465, -14.295], [-2.192, -0.488, -14.234], [-6.104, -8.244, -12.984], [-5.476, -2.847, -12.668], [-0.601, -1.388, -12.651], [-6.085, -0.434, -12.628], [-9.053, -6.723, -12.66], [-2.278, -4.541, -12.607], [-10.618, -9.768, -12.533], [-3.157, -2.172, -12.548], [-8.284, -8.972, -12.551], [-4.619, -5.404, -12.598], [-7.786, -3.96, -12.528], [-3.875, -7.63, -12.435], [-5.339, -10.562, -12.419], [-7.658, -11.369, -12.339], [-4.732, -1.16, -11.009], [-2.296, -0.791, -10.983], [-11.357, -11.671, -10.767], [-5.877, -4.398, -10.921], [-9.66, -7.927, -10.79], [-3.508, -3.77, -10.734], [-8.041, -5.697, -10.555], [-3.878, -9.392, -10.478], [-7.836, -9.803, -10.433], [-7.875, -2.544, -10.332], [-4.048, -6.923, -10.259], [-5.723, -9.759, -9.204], [-9.931, -9.767, -9.112], [-2.089, -5.923, -9.088], [-5.872, -1.916, -9.074], [-5.97, -5.972, -9.102], [-1.94, -1.991, -8.959], [-5.827, -3.954, -7.696], [-5.812, -11.7, -7.66], [-9.782, -7.85, -7.614], [-5.957, -7.902, -7.637], [-9.798, -11.717, -7.637], [-2.027, -3.972, -7.591], [-7.859, -7.847, -6.215], [-7.826, -3.924, -6.287], [-3.95, -7.836, -6.271], [-3.952, -3.934, -6.213], [-3.885, 0.015, -6.278], [0.023, 0.012, -6.23], [-7.841, -5.881, -4.852], [-7.841, -1.96, -4.852], [-3.921, -5.881, -4.852], [-3.921, -1.96, -4.852], [-7.841, -9.802, -4.852], [-3.921, -9.802, -4.852], [-5.881, -9.802, -3.465], [-5.881, -5.881, -3.465], [-9.802, -9.802, -3.465], [-1.96, -5.881, -3.465], [-1.96, -1.96, -3.465], [-5.881, -1.96, -3.465], [-5.881, -7.841, -2.079], [-5.881, -3.921, -2.079], [-9.802, -7.841, -2.079], [-1.96, -3.921, -2.079], [-5.881, -11.762, -2.079], [-9.802, -11.762, -2.079], [-3.921, -11.762, -0.693], [-3.921, -7.841, -0.693], [-7.841, -11.762, -0.693], [-7.841, -7.841, -0.693], [-7.841, -3.921, -0.693], [-3.921, -3.921, -0.693], [-3.921, -9.802, 0.693], [-3.921, -5.881, 0.693], [-7.841, -9.802, 0.693], [-7.841, -5.881, 0.693], [-7.841, -1.96, 0.693], [-3.921, -1.96, 0.693], [-5.881, -1.96, 2.079], [-9.802, -9.802, 2.079], [-1.96, -1.96, 2.079], [-5.881, -9.802, 2.079], [-5.881, -5.881, 2.079], [-1.96, -5.881, 2.079], [-9.802, -11.762, 3.465], [-9.802, -7.841, 3.465], [-5.881, -11.762, 3.465], [-5.881, -7.841, 3.465], [-5.881, -3.921, 3.465], [-1.96, -3.921, 3.465], [-3.921, -3.921, 4.852], [-7.841, -11.762, 4.852], [-7.841, -3.921, 4.852], [-3.921, -11.762, 4.852], [-3.921, -7.841, 4.852], [-7.841, -7.841, 4.852], [-3.908, -1.966, 6.247], [-7.846, -9.801, 6.246], [-7.87, -1.965, 6.227], [-3.898, -9.799, 6.251], [-3.941, -5.884, 6.245], [-7.827, -5.878, 6.253], [-5.907, -1.992, 7.58], [-1.97, -5.897, 7.608], [-5.874, -9.79, 7.618], [-1.955, -1.967, 7.67], [-9.788, -9.813, 7.672], [-5.879, -5.865, 7.69], [-5.877, -0.085, 8.986], [-5.868, -11.726, 9.037], [-1.962, -3.98, 9.021], [-5.881, -7.864, 9.045], [-9.79, -7.815, 9.044], [-5.912, -3.863, 9.077], [-3.918, -0.108, 10.396], [-7.82, -0.065, 10.424], [-3.915, -7.791, 10.44], [-3.91, -3.761, 10.438], [-7.889, -3.987, 10.469], [-7.834, -7.817, 10.502], [-8.498, -9.812, 11.77], [-4.078, -5.657, 11.839], [-8.402, -2.12, 11.877], [-3.421, -9.945, 11.925], [-3.12, -2.052, 11.909], [-7.936, -5.862, 12.027], [-6.67, -0.495, 12.341], [-4.206, -0.194, 12.576], [-4.258, -7.859, 12.655], [-6.549, -8.141, 12.681], [-5.89, -6.122, 13.503], [-4.26, -3.616, 13.778], [-1.961, -2.657, 13.885], [-7.35, -9.874, 13.93], [-8.25, -7.378, 13.988], [-8.978, -5.022, 13.991], [-7.403, -2.073, 14.01], [-9.789, -10.562, 14.019], [-4.332, -11.463, 14.046], [-6.719, -4.179, 14.124], [-2.661, -0.411, 14.145], [-5.011, -9.335, 14.157], [-3.366, -5.826, 14.154], [-5.269, -1.257, 14.267], [-10.435, -8.186, 14.322], [-4.374, -7.485, 15.654], [-3.516, -1.98, 15.732], [-5.1, -5.12, 15.716], [-8.213, -11.38, 15.76], [-2.733, -4.254, 15.77], [-6.681, -8.229, 15.799], [-8.936, -9.052, 15.802], [-3.498, -9.841, 15.819], [-5.871, -2.797, 15.826], [-6.672, -0.401, 15.84], [-7.441, -5.885, 15.863], [-9.743, -6.634, 15.858], [-1.123, -1.242, 15.91], [-8.288, -3.533, 15.924], [-5.872, -10.646, 16.011], [-10.576, -8.235, 17.608], [-3.54, -5.891, 17.585], [-9.768, -10.598, 17.647], [-5.073, -1.2, 17.632], [-4.308, -3.563, 17.623], [-5.834, -6.679, 17.563], [-6.635, -4.342, 17.619], [-5.065, -9.014, 17.599], [-4.265, -11.382, 17.651], [-7.412, -1.978, 17.645], [-8.206, -7.476, 17.609], [-9.033, -5.123, 17.632], [-7.452, -9.812, 17.618], [-2.763, -0.43, 17.633], [-1.99, -2.764, 17.652], [-5.867, -10.575, 19.407], [-6.64, -8.243, 19.408], [-1.166, -1.182, 19.42], [-8.22, -3.567, 19.402], [-7.427, -5.923, 19.397], [-8.992, -9.017, 19.402], [-9.784, -6.689, 19.394], [-8.205, -11.374, 19.406], [-3.514, -1.98, 19.418], [-2.732, -4.346, 19.404], [-3.521, -9.807, 19.401], [-4.311, -7.471, 19.394], [-6.649, -0.41, 19.413], [-5.874, -2.776, 19.403], [-5.096, -5.137, 19.398], [-5.089, -1.185, 21.158], [-9.788, -10.573, 21.182], [-4.301, -3.573, 21.161], [-3.511, -5.925, 21.188], [-10.577, -8.25, 21.202], [-4.285, -11.37, 21.18], [-5.074, -9.021, 21.206], [-7.428, -1.984, 21.166], [-6.643, -4.344, 21.173], [-5.854, -6.688, 21.201], [-2.736, -0.401, 21.175], [-7.443, -9.81, 21.195], [-1.946, -2.774, 21.169], [-9.005, -5.13, 21.177], [-8.228, -7.476, 21.197], [-8.2, -3.571, 22.945], [-1.155, -1.187, 22.929], [-7.423, -5.914, 22.984], [-6.671, -8.237, 23.023], [-5.881, -10.582, 22.966], [-3.507, -1.976, 22.906], [-8.21, -11.381, 22.952], [-2.691, -4.325, 22.944], [-9.752, -6.677, 22.981], [-8.982, -9.03, 23.008], [-5.887, -2.781, 22.932], [-6.67, -0.418, 22.938], [-5.087, -5.127, 22.965], [-4.33, -7.475, 23.02], [-3.539, -9.83, 22.994]]}, "structure_relaxed_in_r2scan": {"lattice_angstrom": [[-7.841, 0.0, 0.0], [-3.921, -11.762, 0.0], [-2.122, 4.792, 39.202]], "species": ["V", "V", "V", "V", "V", "Ni", "Ni", "Ni", "Ni", "Ni", "Ni", "Ni", "Ni", "Ni", "Ni", "Si", "Si", "V", "Ni", "Si", "Ni", "Si", "Ni", "Ni", "Si", "V", "Ni", "V", "Ni", "Si", "Si", "Ge", "Ni", "Ni", "Ge", "Ge", "Ni", "Ge", "Ge", "Ge", "Si", "Si", "Si", "Si", "Si", "Si", "Ge", "Ge", "Ge", "Ge", "Ge", "Ge", "Si", "Si", "Si", "Si", "Si", "Si", "Ge", "Ge", "Ge", "Ge", "Ge", "Ge", "Si", "Si", "Si", "Si", "Si", "Si", "Ge", "Ge", "Ge", "Ge", "Ge", "Ge", "Si", "Si", "Si", "Si", "Si", "Si", "Ge", "Ge", "Ge", "Ge", "Ge", "Ge", "Si", "Si", "Si", "Si", "Si", "Si", "Ge", "Ge", "Ge", "Ge", "Ge", "Ge", "Si", "Si", "Si", "Si", "Si", "Si", "Ge", "Ge", "Ge", "Ge", "Ge", "Ge", "Si", "Si", "Si", "Si", "Si", "Si", "Ge", "Ge", "Ge", "Ge", "Ge", "Ge", "Si", "Si", "Si", "Si", "Si", "Si", "Ge", "Ge", "Ge", "Ge", "Si", "Ge", "Ni", "Ni", "Ni", "Si", "Ni", "V", "Ni", "Ni", "Ni", "Ni", "Ni", "V", "Ni", "Si", "Si", "Si", "V", "Si", "Si", "Ni", "Ni", "Ni", "Ni", "Ni", "V", "Ni", "Ni", "Ni", "Ni", "V", "Ni", "V", "V", "V", "V", "V", "V", "V", "V", "Ni", "Ni", "Ni", "Ni", "Ni", "Ni", "Ni", "Ni", "Ni", "Ni", "V", "V", "V", "V", "V", "Ni", "Ni", "Ni", "Ni", "Ni", "Ni", "Ni", "Ni", "Ni", "Ni", "V", "V", "V", "V", "V", "Ni", "Ni", "Ni", "Ni", "Ni", "Ni", "Ni", "Ni", "Ni", "Ni", "V", "V", "V", "V", "V", "Ni", "Ni", "Ni", "Ni", "Ni", "Ni", "Ni", "Ni", "Ni", "Ni"], "cartesian_positions_angstrom": [[-9.97, -8.33, -14.516], [-4.511, -1.219, -14.477], [-3.778, -3.662, -14.505], [-9.186, -10.661, -14.418], [-2.952, -6.035, -14.501], [-7.696, -7.475, -14.436], [-8.496, -5.206, -14.43], [-6.879, -9.946, -14.385], [-5.262, -6.71, -14.418], [-6.888, -2.095, -14.333], [-4.439, -9.136, -14.378], [-1.455, -2.869, -14.352], [-11.583, -11.433, -14.301], [-6.107, -4.46, -14.332], [-2.213, -0.491, -14.268], [-6.09, -8.247, -13.037], [-5.496, -2.864, -12.686], [-0.638, -1.385, -12.642], [-6.113, -0.454, -12.622], [-9.087, -6.706, -12.676], [-2.295, -4.503, -12.686], [-10.619, -9.748, -12.55], [-3.162, -2.146, -12.58], [-8.247, -8.949, -12.545], [-4.59, -5.397, -12.64], [-7.809, -3.952, -12.544], [-3.84, -7.61, -12.475], [-5.334, -10.558, -12.476], [-7.673, -11.379, -12.33], [-4.744, -1.189, -11.021], [-2.339, -0.806, -10.967], [-11.414, -11.627, -10.828], [-5.855, -4.466, -10.991], [-9.629, -7.885, -10.793], [-3.502, -3.78, -10.789], [-8.034, -5.686, -10.55], [-3.842, -9.384, -10.473], [-7.796, -9.794, -10.426], [-7.864, -2.569, -10.316], [-4.058, -6.968, -10.253], [-5.693, -9.723, -9.185], [-9.896, -9.767, -9.11], [-2.093, -5.93, -9.081], [-5.878, -1.934, -9.042], [-5.966, -5.971, -9.078], [-1.91, -1.978, -8.927], [-5.829, -3.949, -7.676], [-5.8, -11.68, -7.653], [-9.778, -7.857, -7.603], [-5.952, -7.896, -7.61], [-9.79, -11.718, -7.638], [-2.044, -3.978, -7.591], [-7.856, -7.848, -6.197], [-7.84, -3.93, -6.278], [-3.943, -7.838, -6.258], [-3.952, -3.94, -6.195], [-3.88, 0.016, -6.275], [0.03, 0.014, -6.222], [-7.841, -5.881, -4.852], [-7.841, -1.96, -4.852], [-3.921, -5.881, -4.852], [-3.921, -1.96, -4.852], [-7.841, -9.802, -4.852], [-3.921, -9.802, -4.852], [-5.881, -9.802, -3.465], [-5.881, -5.881, -3.465], [-9.802, -9.802, -3.465], [-1.96, -5.881, -3.465], [-1.96, -1.96, -3.465], [-5.881, -1.96, -3.465], [-5.881, -7.841, -2.079], [-5.881, -3.921, -2.079], [-9.802, -7.841, -2.079], [-1.96, -3.921, -2.079], [-5.881, -11.762, -2.079], [-9.802, -11.762, -2.079], [-3.921, -11.762, -0.693], [-3.921, -7.841, -0.693], [-7.841, -11.762, -0.693], [-7.841, -7.841, -0.693], [-7.841, -3.921, -0.693], [-3.921, -3.921, -0.693], [-3.921, -9.802, 0.693], [-3.921, -5.881, 0.693], [-7.841, -9.802, 0.693], [-7.841, -5.881, 0.693], [-7.841, -1.96, 0.693], [-3.921, -1.96, 0.693], [-5.881, -1.96, 2.079], [-9.802, -9.802, 2.079], [-1.96, -1.96, 2.079], [-5.881, -9.802, 2.079], [-5.881, -5.881, 2.079], [-1.96, -5.881, 2.079], [-9.802, -11.762, 3.465], [-9.802, -7.841, 3.465], [-5.881, -11.762, 3.465], [-5.881, -7.841, 3.465], [-5.881, -3.921, 3.465], [-1.96, -3.921, 3.465], [-3.921, -3.921, 4.852], [-7.841, -11.762, 4.852], [-7.841, -3.921, 4.852], [-3.921, -11.762, 4.852], [-3.921, -7.841, 4.852], [-7.841, -7.841, 4.852], [-3.906, -1.97, 6.245], [-7.846, -9.802, 6.239], [-7.879, -1.968, 6.224], [-3.896, -9.799, 6.246], [-3.942, -5.882, 6.237], [-7.826, -5.877, 6.25], [-5.911, -1.995, 7.56], [-1.974, -5.898, 7.592], [-5.872, -9.803, 7.6], [-1.957, -1.977, 7.673], [-9.784, -9.811, 7.662], [-5.874, -5.869, 7.677], [-5.857, -0.091, 8.963], [-5.855, -11.73, 9.026], [-1.96, -3.994, 9.023], [-5.89, -7.874, 9.018], [-9.788, -7.811, 9.033], [-5.919, -3.868, 9.054], [-3.9, -0.12, 10.374], [-7.799, -0.062, 10.379], [-3.928, -7.813, 10.401], [-3.93, -3.772, 10.421], [-7.878, -4.002, 10.464], [-7.825, -7.841, 10.475], [-8.476, -9.842, 11.749], [-4.15, -5.667, 11.826], [-8.397, -2.129, 11.86], [-3.336, -9.907, 11.841], [-3.098, -2.049, 11.866], [-7.969, -5.893, 12.036], [-6.75, -0.438, 12.341], [-4.248, -0.237, 12.561], [-4.244, -7.858, 12.635], [-6.552, -8.147, 12.667], [-5.906, -6.167, 13.567], [-4.25, -3.631, 13.74], [-1.972, -2.663, 13.868], [-7.343, -9.884, 13.902], [-8.253, -7.37, 13.989], [-8.923, -5.001, 14.013], [-7.409, -2.066, 13.996], [-9.809, -10.537, 14.0], [-4.363, -11.464, 14.064], [-6.682, -4.164, 14.113], [-2.691, -0.421, 14.12], [-4.987, -9.337, 14.132], [-3.326, -5.805, 14.109], [-5.288, -1.245, 14.273], [-10.419, -8.177, 14.337], [-4.393, -7.472, 15.598], [-3.514, -1.968, 15.722], [-5.081, -5.091, 15.709], [-8.218, -11.373, 15.75], [-2.728, -4.239, 15.754], [-6.685, -8.215, 15.787], [-8.922, -9.046, 15.812], [-3.516, -9.829, 15.833], [-5.883, -2.787, 15.828], [-6.687, -0.389, 15.842], [-7.416, -5.874, 15.881], [-9.724, -6.614, 15.865], [-1.126, -1.237, 15.89], [-8.294, -3.506, 15.918], [-5.887, -10.64, 16.0], [-10.577, -8.218, 17.599], [-3.529, -5.879, 17.596], [-9.772, -10.59, 17.663], [-5.077, -1.193, 17.615], [-4.298, -3.558, 17.628], [-5.815, -6.672, 17.56], [-6.618, -4.334, 17.617], [-5.06, -8.99, 17.589], [-4.266, -11.371, 17.646], [-7.414, -1.97, 17.648], [-8.203, -7.47, 17.614], [-9.035, -5.108, 17.631], [-7.462, -9.811, 17.62], [-2.773, -0.428, 17.626], [-1.999, -2.751, 17.648], [-5.867, -10.57, 19.406], [-6.636, -8.242, 19.418], [-1.175, -1.178, 19.426], [-8.211, -3.554, 19.41], [-7.422, -5.917, 19.401], [-8.989, -9.009, 19.412], [-9.775, -6.678, 19.406], [-8.2, -11.37, 19.416], [-3.508, -1.974, 19.43], [-2.724, -4.333, 19.42], [-3.532, -9.803, 19.406], [-4.318, -7.461, 19.408], [-6.659, -0.408, 19.417], [-5.874, -2.772, 19.41], [-5.102, -5.129, 19.412], [-5.088, -1.18, 21.182], [-9.795, -10.576, 21.195], [-4.3, -3.554, 21.197], [-3.512, -5.917, 21.204], [-10.577, -8.247, 21.208], [-4.285, -11.364, 21.187], [-5.07, -9.013, 21.223], [-7.418, -1.981, 21.183], [-6.633, -4.339, 21.193], [-5.847, -6.68, 21.22], [-2.742, -0.4, 21.193], [-7.449, -9.806, 21.206], [-1.95, -2.771, 21.185], [-9.008, -5.126, 21.19], [-8.233, -7.467, 21.205], [-8.206, -3.559, 22.996], [-1.15, -1.188, 22.957], [-7.424, -5.902, 23.007], [-6.669, -8.231, 23.053], [-5.883, -10.589, 22.99], [-3.492, -1.967, 22.94], [-8.212, -11.373, 22.974], [-2.681, -4.32, 22.982], [-9.75, -6.67, 23.001], [-8.98, -9.018, 23.012], [-5.89, -2.778, 22.974], [-6.682, -0.412, 22.966], [-5.086, -5.125, 22.99], [-4.329, -7.469, 23.053], [-3.556, -9.827, 23.008]]}}], "notes_on_the_results": {"notes": ["in all of its cells the two crystals have mixed, so the interface isn't abrupt: the barrier there is that of the mixed layer found, and not of the contact's own crystal and face, and the interface energy includes the heat of that reaction, as far as this thin cell and short search let it go", "the search could add or remove atoms at the chemical potentials given, as if from a reservoir, and the interface energy includes what that gained; had the two crystals been their only source, with pure elements left over, the same cells would give 0.46 J/m², or less if those elements reacted in turn"]}, "run_times": ["structure search with the learned potential PET-MAD, 8 runs (138 to 230 atoms): 793 to 1,724 s each on 16 vCPUs (AMD EPYC).", "r²SCAN relaxation in our DFT code, 2 runs (227 to 230 atoms): 288 to 339 s each on 60 vCPUs (Intel Xeon).", "r²SCAN single point in our DFT code (227 atoms): 3,097 s on 60 vCPUs (Intel Xeon).", "r²SCAN relaxation in our DFT code (223 atoms): 602 s on 16 vCPUs (Intel Xeon).", "r²SCAN single point in our DFT code, 2 runs (223 to 230 atoms): 203 to 275 s each on 60 vCPUs (AMD EPYC, Intel Xeon)."]}